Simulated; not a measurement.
{"formula": "HgMn2SnCl8", "space_group": "P2/m", "property": "relaxed structure and formation energy", "method": {"name": "r²SCAN+U+rVV10 (U = 1.7 eV on Mn)", "program": "dft", "known_error": "On oxides and halides with a U in our tests, it missed measured formation enthalpies by 0.03 eV per atom and volumes by 2% on average. Its competing phases and elements may have used any of our builds. Put on one zero, their energies agreed within 0.13 meV per atom in nine of ten, but about one magnetic run in fifty ended in another state."}, "notes": ["A learned potential took the relaxation's first steps, and DFT finished it. No distortion of lower symmetry was looked for, except any that an order of spins or orbitals brings, so the crystal may be unstable against one.", "The values with spin–orbit coupling rest on a further run, with no atom moved and the spins started along c. All the others leave it out.", "The hull is built from a list of measured and predicted phases of these elements, in the same method. Most of those were relaxed by a learned potential and then loosely by DFT, which in a few left the potential's cell as it was.", "The energies of the metals with a U, and of O₂, F₂ and Cl₂, each have a shift that is fitted to measured formation enthalpies.", "A label such as Cl1 counts that element's sites, in the structure's order.", "Our list of phases has no other structure of this formula, so none was compared.", "Its gap is called direct or indirect in the zone of the magnetic cell, which is twice as large as the crystal's primitive cell and folds its bands.", "In our tests on five chlorides and bromides, the gap in r²SCAN with a U was up to 1.5 eV too narrow.", "r²SCAN+U+rVV10 can choose the wrong magnetic order, or give one to a crystal that really has none."], "values": {"formation_energy_eV_per_atom": -1.243, "energy_above_hull_meV_per_atom": 71, "band_gap_eV": 1.79, "gap_is_direct": false, "least_direct_gap_eV": 2.16, "density_g_per_cm3": 3.98, "volume_Å3_per_atom": 24.81, "magnetic_order": "antiferromagnetic", "kind_of_order_is_decided_in_this_method": true, "net_moment_μB_per_formula_unit": 0.0, "formation_energy_with_spin_orbit_eV_per_atom": -1.236, "band_gap_with_spin_orbit_eV": 1.79, "dimensions_of_bonding": 3, "is_polar": false, "nearest_neighbours_Å": {"Mn–Cl": 2.54, "Hg–Cl": 2.65, "Sn–Cl": 2.79}, "neighbours": {"Hg": "6 Cl (4 at 2.65 and 2 at 2.76 Å) [HgCl₆ octahedron]", "Mn": "6 Cl (2 at 2.54, 2 at 2.55 and 2 at 2.57 Å) [MnCl₆ octahedron, angles 79 to 99°]", "Sn": "6 Cl (4 at 2.79 and 2 at 2.84 Å) [SnCl₆ octahedron, angles 86 to 94°]", "Cl1": "2 Mn at 2.55 Å and 1 Hg at 2.76 Å", "Cl2": "2 Mn at 2.57 Å (101° apart) and 1 Sn at 2.84 Å", "Cl3": "1 Mn at 2.54 Å, 1 Hg at 2.65 Å and 1 Sn at 2.79 Å"}, "shortest_distances_of_other_pairs_Å": {"Mn–Mn": 3.78, "Hg–Sn": 3.88}, "lowest_mixture_of_other_formulas": [{"formula": "MnCl2", "space_group": "R-3m", "share_of_atoms": 0.375, "formation_energy_eV_per_atom": -1.635, "structure_is_from": "the Materials Project"}, {"formula": "MnSnCl6", "space_group": "P-31c", "share_of_atoms": 0.333, "formation_energy_eV_per_atom": -1.334, "structure_is_by_analogy": true}, {"formula": "HgCl", "space_group": "I4/mmm", "share_of_atoms": 0.167, "formation_energy_eV_per_atom": -0.682, "structure_is_from": "the Materials Project"}, {"formula": "SnCl2", "space_group": "Pnma", "share_of_atoms": 0.125, "formation_energy_eV_per_atom": -1.144, "structure_is_from": "the Materials Project"}], "energy_above_that_mixture_meV_per_atom": 71}, "structure": {"cell": {"a": 6.023, "b": 7.757, "c": 6.373, "beta": 90.37}, "sites": [["Hg", "1a", 0, 0, 0], ["Mn", "2l", 0.5, 0.2439, 0.5], ["Sn", "1b", 0, 0.5, 0], ["Cl", "2m", 0.2653, 0, 0.6481], ["Cl", "2n", 0.2752, 0.5, 0.6404], ["Cl", "4o", 0.2615, 0.2372, 0.1694]], "relaxed_in": "r²SCAN+U+rVV10 (U = 1.7 eV on Mn)", "before_relaxation": {"source": "a calculated one from the Alexandria database", "space_group": "P2/m", "cell": {"a": 6.164, "b": 7.825, "c": 6.464, "beta": 90.44}, "sites": [["Hg", "1a", 0, 0, 0], ["Mn", "2l", 0.5, 0.2439, 0.5], ["Sn", "1b", 0, 0.5, 0], ["Cl", "2m", 0.2824, 0, 0.6546], ["Cl", "2n", 0.2909, 0.5, 0.6514], ["Cl", "4o", 0.2494, 0.2393, 0.183]]}}, "notes_on_the_results": {"notes": ["Through its 6 Cl, Hg shares edges with 2 Sn, and corners with 8 Mn. Through its 6 Cl, Mn shares edges with 2 Mn, and corners with 4 Hg and 4 Sn. Through its 6 Cl, Sn shares edges with 2 Hg, and corners with 8 Mn.", "The formation energy is relative to solid Hg, Mn's fitted energy, grey Sn and Cl₂'s fitted energy.", "Occupations of the d shells' natural orbitals, out of 1 for each spin, with U = 1.7 eV on Mn: Mn, majority 1.00 × 3, 0.99 × 2 and minority 0.09 × 2, 0.03, 0.02 × 2."]}, "run_times": {"relaxation_and_ground_state": ["The learned potential PET-OMat, first guess at the structure, which DFT may not use (12 atoms): 9 s on 4 vCPUs (AMD EPYC).", "r²SCAN+U+rVV10 single point, 5 runs (12 atoms, spin-polarised): from 23 s (36 k-points) to 26 s (24 k-points, light settings) on 4 vCPUs (Intel Xeon), summing to 2.1 min.", "r²SCAN+U+rVV10 single point, 17 runs (spin-polarised): from 7 s (24 atoms, 12 k-points, light settings) to 24 s (24 atoms, 75 k-points) on 16 vCPUs (Intel Xeon), summing to 3.4 min.", "r²SCAN+U+rVV10 relaxation (12 atoms, 36 k-points, spin-polarised, 7 steps): 25 s on 16 vCPUs (Intel Xeon).", "r²SCAN+U+rVV10 single point with band energies, 3 runs (24 atoms, spin-polarised): from 17 s (12 k-points, bands at 13 k-points) to 1.9 min (75 k-points, bands at 54 k-points) on 16 vCPUs (Intel Xeon), summing to 2.7 min.", "r²SCAN+U+rVV10+SOC single point with band energies (24 atoms, 12 k-points, bands at 13 k-points): 64 s on 16 vCPUs (Intel Xeon).", "Together these used 2.2 vCPU-hours."]}}